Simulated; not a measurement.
{"formula": "ZrSb4O12", "space_group": "I4/mmm", "property": "Bader charges", "method": {"name": "r²SCAN, with Bader's analysis of the density", "program": "our DFT code", "known_error": "In our tests on over 100 crystals, our DFT code's and VASP's mean charges of an element differed by 0.01 e in the median, and by about 0.3 e at most, in perchlorates, where our DFT code's match a calculation with all the electrons."}, "notes": ["Sites are numbered by element in the order of the structure's list, and are given only where an element's atoms differ by 0.05 e or more.", "A Bader charge is not an oxidation state: in a salt it's usually smaller, and in an alloy it also counts how the atoms share the space.", "Our own script averages the atoms' charges, and gives any maximum of the density on a bond between two like atoms of a non-metal or metalloid to those atoms.", "The values leave out spin–orbit coupling.", "The remaining notes are on the crystal's structure and ground state.", "The gap in r²SCAN is typically 20 to 30% too narrow, by our tests."], "values": {"mean_charges_e": {"Zr": 2.73, "Sb": 3.17, "O": -1.28}, "charges_of_unlike_sites_e": {"O1": -1.25, "O2": -1.3}, "mean_basin_volumes_Å3": {"Zr": 9.8, "Sb": 8.9, "O": 14.2}}, "structure": {"cell": {"a": 7.705, "c": 7.358}, "sites": [["Zr", "2a", 0, 0, 0], ["Sb", "8f", 0.25, 0.25, 0.25], ["O", "8h", 0.3035, 0.3035, 0], ["O", "16n", 0, 0.2344, 0.1803]], "relaxed_in": "r²SCAN", "starting_structure": "a calculated one from the Alexandria database"}, "ground_state": {"method": "r²SCAN", "program": "our DFT code", "energy_above_hull_meV_per_atom": 74, "magnetic_order": "none"}, "run_times": {"this_property": ["Our DFT code, r²SCAN single point with Bader charges (17 atoms, 192 k-points): 18 s on 4 vCPUs (AMD EPYC)."]}}